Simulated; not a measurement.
{"formula": "U2OsC2", "space_group": "I4/mmm", "property": "orbital make-up of the electronic states", "method": {"name": "r²SCAN, with Löwdin's projections of the states", "program": "our DFT code", "known_error": "In our tests on 61 crystals, our DFT code and VASP agreed within 0.05 eV on a centre and 1 point on a share nine times in ten, but another choice of orbitals often changes a share by 10 to 60% of itself, and typically moves a centre by 0.1 eV, or by 0.3 for an early metal's d and 0.7 for a metal's p."}, "notes": ["Our DFT code projects the states on free atoms' orbitals, made orthogonal by Löwdin's method, and our own script averages over energy, so counts and shares are approximate.", "A shell's centre is the mean energy of the middle 80% of its filled states, over all its element's atoms, and its marks are the means around their 10% and 90% points. Its count includes its share of the bonds, so a formally empty shell has one too.", "Energies are from the Fermi level, and states are counted down to −12 eV, or −17 for U 6d and C 2p. A shell may have gaps between its marks, so its centre is a mean and needn't be a level. Weight in a distant band can pull a mark far out, and the centre too.", "In reality the 5f states of U are much changed by spin–orbit coupling and by correlation, which are left out, so their figures are only a rough guide.", "Densities of states are of both spins, and are converged to about 5%, except beside narrow peaks and in dips. Those at the Fermi level are averaged over about 0.1 eV, so beside a steep edge they take in its tail.", "The rest of the states lies in shells that aren't named, such as most elements' outer s, or in no orbital, as between the atoms. Most metals' empty p shells aren't projected on, so their neighbours' counts and shares take in part of that weight.", "The d shell of U is wide enough to take in part of the neighbours' states, so its weight in the filled states and at the Fermi level can be too high.", "These states are calculated without spin–orbit coupling, which would split Os 5d.", "The remaining notes are on the crystal's structure and ground state.", "A partly filled 5f shell has several states in r²SCAN, and a calculation can end in one that is up to 0.1 eV per atom above the lowest, with another gap and another ranking of the magnetic orders. In our tests, r²SCAN's volumes for metals with moments on uranium ran from 4% too small to 7% too large. In our tests against measurement, r²SCAN bound uranium's carbides too weakly, by 0.05 to 0.3 eV per atom, and most where they have least carbon.", "DFT can miss strong correlation in the 5f bands of uranium, so the real states at the Fermi level may be quite different.", "r²SCAN can give a metal moments that are too large, or that the real one lacks, and can choose the wrong order."], "caution": "The crystal's structure or ground state is in some doubt; see the notes after the results.", "values": {"filled_shells": {"U 6d": {"electrons_per_atom": 2.7, "centre_eV": null, "lower_mark_eV": null, "upper_mark_eV": -1.0}, "U 5f": {"electrons_per_atom": 2.7, "centre_eV": -1.22, "lower_mark_eV": -3.6, "upper_mark_eV": -0.2}, "Os 5d": {"electrons_per_atom": 6.7, "centre_eV": -2.6, "lower_mark_eV": -4.8, "upper_mark_eV": -0.9}, "C 2p": {"electrons_per_atom": 2.9, "centre_eV": -2.91, "lower_mark_eV": -4.9, "upper_mark_eV": -1.1}}, "states_at_the_fermi_level_per_eV_per_atom": 0.41, "mean_states_per_eV_per_atom_in_ranges_from_the_fermi_level": {"−1.5 to 0 eV": 0.97, "−0.3 to 0 eV": 0.86, "0 to 0.3 eV": 0.47, "0 to 1.5 eV": 1.92}, "shares_at_the_fermi_level_percent": {"U 5f": 62, "U 6d": 18, "Os 5d": 8, "C 2p": 4, "the rest": 7}, "states_at_the_fermi_level_per_eV_per_atom_of_its_element": {"U 6d": 0.19, "U 5f": 0.63, "Os 5d": 0.17, "C 2p": 0.044}}, "structure": {"cell": {"a": 3.447, "c": 12.665}, "sites": [["U", "4e", 0, 0, 0.3544], ["Os", "2a", 0, 0, 0], ["C", "4e", 0, 0, 0.17]], "relaxed_in": "r²SCAN", "starting_structure": "a calculated one from the Materials Project"}, "ground_state": {"method": "r²SCAN", "program": "our DFT code", "energy_above_hull_meV_per_atom": 0, "magnetic_order": "antiferromagnetic"}, "notes_on_the_results": {"notes": ["Part of U 6d lies far down, among the s bands, which pull its lower mark down to −9.6 eV, and can pull its centre too, which comes out at −3.62 eV, so neither is given as a value.", "Within 1.5 eV of the Fermi level the density of states, per eV and atom and averaged over about 0.1 eV, is highest (4.50) at the upper end of that range. Within 1.5 eV of the Fermi level it is lowest (0.36) at +0.10 eV.", "The remaining notes are on the crystal's structure and ground state.", "The ground state's moments on uranium are the spins alone, without the orbital moments that spin–orbit coupling brings. The real moments on uranium, and their order, may be quite different, and in many such metals they vanish.", "Spin–orbit coupling takes the ground state's density of states at the Fermi level from 0.41 to 0.58 per eV per atom. So large a change may come from a sharp peak, and is then unreliable."]}, "run_times": {"this_property": ["Our DFT code, r²SCAN single point with density of states (10 atoms, 300 k-points, 2,166-point k-mesh for the density of states, spin-polarised): 34 s on 16 vCPUs (AMD EPYC)."]}}